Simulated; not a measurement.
{"formula": "MgCu5", "space_group": "Cmmm", "property": "relaxed structure and formation energy", "method": {"name": "r²SCAN", "program": "dft", "known_error": "On alloys and other crystals with few anions or none in our tests, it missed measured formation enthalpies by 0.05 eV per atom and volumes by 1.5% on average. Its competing phases and elements may have used any of our builds. Put on one zero, their energies agreed within 0.13 meV per atom in nine of ten, but about one magnetic run in fifty ended in another state."}, "notes": ["A learned potential took the relaxation's first steps, and DFT finished it. No distortion of lower symmetry was looked for, except any that an order of spins or orbitals brings, so the crystal may be unstable against one.", "The hull is built from a list of measured and predicted phases of these elements, in the same method. Most of those were relaxed by a learned potential and then loosely by DFT, which in a few left the potential's cell as it was.", "In our tests the cohesive energies of 22 transition metals missed by 0.4 eV per atom on average, and a compound carries its elements' errors in proportion.", "The states at the Fermi level are averaged over about 0.1 eV.", "A label such as Cu1 counts that element's sites, in the structure's order.", "The formation energy is relative to hcp Mg and fcc Cu."], "caution": "Some of these results are doubtful; see the notes after them.", "values": {"formation_energy_eV_per_atom": -0.015, "energy_above_hull_meV_per_atom": 48, "cohesive_energy_eV_per_atom": 3.55, "band_gap_eV": 0.0, "states_at_fermi_level_per_eV_per_atom": 0.29, "unenhanced_sommerfeld_coefficient_mJ_per_K2_per_mol_of_atoms": 0.69, "density_g_per_cm3": 7.63, "volume_Å3_per_atom": 12.41, "magnetic_order": "none", "dimensions_of_bonding": 3, "is_polar": false, "nearest_neighbours_Å": {"Cu–Cu": 2.51, "Mg–Cu": 2.61}, "neighbours": {"Mg": "12 Cu (4 at 2.61, 4 at 2.63 and 4 at 2.64 Å) [cuboctahedron]", "Cu1": "4 Mg at 2.61 Å and 8 Cu at 2.63 Å [cuboctahedron]", "Cu2": "10 Cu (4 at 2.52, 4 at 2.61 and 2 at 2.63 Å) and 2 Mg at 2.63 Å [cuboctahedron]", "Cu3": "10 Cu at 2.51 to 2.63 Å and 2 Mg at 2.64 Å [cuboctahedron]"}, "shortest_distances_of_other_pairs_Å": {"Mg–Mg": 3.68}, "lowest_mixture_of_other_formulas": [{"formula": "MgCu2", "space_group": "Fd-3m", "share_of_atoms": 0.5, "formation_energy_eV_per_atom": -0.126, "structure_is_from": "the Materials Project"}, {"formula": "Cu", "share_of_atoms": 0.5}], "energy_above_that_mixture_meV_per_atom": 48}, "structure": {"cell": {"a": 3.682, "b": 10.939, "c": 3.697}, "sites": [["Mg", "2a", 0, 0, 0], ["Cu", "2c", 0.5, 0, 0.5], ["Cu", "4i", 0, 0.3286, 0], ["Cu", "4j", 0, 0.1722, 0.5]], "relaxed_in": "r²SCAN", "before_relaxation": {"source": "a calculated one from the Alexandria database", "space_group": "Cmmm", "cell": {"a": 3.722, "b": 11.381, "c": 3.653}, "sites": [["Mg", "2a", 0, 0, 0], ["Cu", "2c", 0.5, 0, 0.5], ["Cu", "4i", 0, 0.3295, 0], ["Cu", "4j", 0, 0.1718, 0.5]]}}, "notes_on_the_results": {"notes": ["Another structure of this formula, one built by analogy with a form of MgAu₅, in space group P-62m, lies 3 meV per atom above the crystal, which counts as a tie, and has nearly the same volume.", "No lower state came from starting with parallel spins."]}, "run_times": {"relaxation_and_ground_state": ["The learned potential PET-MAD, first guess at the structure, which DFT may not use (6 atoms): 13 s on 4 vCPUs (AMD EPYC).", "r²SCAN single point, 5 runs (6 atoms): from 5 s (400 k-points, light settings) to 11 s (1,200 k-points) on 4 vCPUs (AMD EPYC), summing to 42 s.", "r²SCAN relaxation (6 atoms, 480 k-points, 5 steps): 13 s on 4 vCPUs (AMD EPYC).", "r²SCAN relaxation (6 atoms, 1,200 k-points, 6 steps): 11 s on 16 vCPUs (Intel Xeon).", "r²SCAN single point with band energies (6 atoms, 576 k-points, bands at 447 k-points): 9 s on 16 vCPUs (Intel Xeon).", "Together these used 9.9 vCPU-minutes."]}}